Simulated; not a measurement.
{"formula": "GdTeCl", "space_group": "P4/nmm", "property": "electric field gradients and quadrupole couplings", "method": {"name": "r²SCAN+rVV10", "program": "dft", "known_error": "In our tests on 74 crystals, none a known magnet or with a U, 83 quadrupole couplings lay typically 10% from the measured ones, but small ones can be far off, and in four salts with nearly degenerate d orbitals Fe's Mössbauer splittings were mostly 1.6 to 3 times too large."}, "notes": ["The gradients are for atoms at rest. Vzz is the tensor's principal value of largest size. A coupling is the size of eQVzz/h, for the isotope's tabulated quadrupole moment Q (Stone, IAEA, INDC(NDS)-0833, 2021).", "Spin–orbit coupling is left out, which can move the gradients at and beside Gd and Te. In our tests it moved some heavy elements' by next to nothing, and Bi's in Bi₂Se₃ by over half.", "The gradient at Gd is less sure than the known error says: in our tests on three metals, Gd's was 0.4 to 1.6 times the measured one.", "The gradients are those of the magnetic state, whose order, uneven filling of the orbitals or slight distortion can give a site a gradient or an asymmetry that the structure's symmetry forbids. Where it makes a site's atoms differ, the largest is given. An NQR line leaves out the hyperfine field of that order, which would split it.", "The remaining notes are on the crystal's structure and ground state.", "With spin–orbit coupling a gap in r²SCAN+rVV10 is usually too narrow, so it needn't be nearer the real one than the gap without.", "r²SCAN+rVV10 can choose the wrong magnetic order, or give one to a crystal that really has none."], "caution": "The crystal's structure or ground state is in some doubt; see the notes after the results.", "values": {"sites": {"Gd": {"Vzz_1e21_V_per_m2": -3.14, "asymmetry": 0.01, "isotope": "155Gd", "quadrupole_coupling_size_MHz": 96.4, "highest_NQR_line_MHz": 48.2}, "Te": {"Vzz_1e21_V_per_m2": -8.66, "asymmetry": 0.01}, "Cl": {"Vzz_1e21_V_per_m2": 5.22, "asymmetry": 0.0, "Vzz_axis": "along c", "isotope": "35Cl", "quadrupole_coupling_size_MHz": 10.3, "highest_NQR_line_MHz": 5.16}}}, "structure": {"origin_choice": 2, "cell": {"a": 4.376, "c": 8.044}, "sites": [["Gd", "2c", 0.25, 0.25, 0.2386], ["Te", "2c", 0.25, 0.25, 0.635], ["Cl", "2a", 0.75, 0.25, 0]], "relaxed_in": "r²SCAN+rVV10", "starting_structure": "a calculated one from the Alexandria database"}, "ground_state": {"method": "r²SCAN+rVV10", "program": "dft", "energy_above_hull_meV_per_atom": 0, "magnetic_order": "antiferromagnetic"}, "notes_on_the_results": {"notes": ["By Löwdin's projections, Cl's p orbital along the axis of Vzz holds 1.76 electrons, and the two across it 1.83 each on average. These counts move charge from anions to cations, so they compare only between sites with like neighbours, and to about 0.03 electron. In our tests an imbalance of under 0.2 electron followed the gradient poorly.", "The remaining notes are on the crystal's structure and ground state.", "At its size, the gap in r²SCAN+rVV10 is typically 20 to 40% too narrow, by our tests, and can be under half the real one."]}, "run_times": {"this_property": ["r²SCAN+rVV10 single point with electric field gradients (12 atoms, 144 k-points, spin-polarised): 43 s on 16 vCPUs (Intel Xeon).", "r²SCAN+rVV10 single point (12 atoms, 144 k-points, spin-polarised): 17 s on 16 vCPUs (AMD EPYC).", "Together these used 16 vCPU-minutes."]}}